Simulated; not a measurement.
{"formula": "GeTe", "space_group": "Fm-3m", "property": "relaxed structure and ground state", "method": {"name": "r²SCAN0", "program": "dft", "in_general": "The crystal is relaxed with density functional theory in a plane-wave PAW code, using r²SCAN0, a hybrid of r²SCAN with a quarter of exact exchange, with spin. DFT starts from a learned potential's guess (PET-MAD or PET-OMat) where that lies near the starting structure, and from the starting structure too where the guess goes far. A few collinear magnetic orders are tried wherever a moment survives, and the relaxation keeps the starting symmetry unless such an order lowers it. All this is at 0 K, for perfectly ordered crystals, without zero-point energy, spin–orbit coupling, a Hubbard U or long-range dispersion forces. Here r²SCAN relaxes each crystal first and searches its magnetic orders. r²SCAN0 then relaxes it again on a coarser k-mesh, and its energy is corrected to the usual mesh by the change that r²SCAN shows between the two. In HSE06, where we tested it, that leaves an error of about 2 meV per atom in an insulator, and up to 20 in a metal. Where both functionals give a crystal no moments and a gap of over 0.15 eV, and r²SCAN shows that the coarser mesh displaces its structure, that is corrected in the same way.", "caveats": ["r²SCAN0 is meant for wide gaps. In our tests, those that it put under 5 eV were 0.8 eV too wide on average.", "Spin–orbit coupling, which is left out, may narrow this gap. In our tests on 257 tellurides, pooled over methods from PBE and r²SCAN to hybrids and G₀W₀, it took 0.2 eV off the gap in the median, and up to 0.6.", "At room temperature the crystal is rhombohedral, so a measurement may be of that form and not of this one."]}, "structure": {"cell": {"a": 5.95}, "sites": [["Ge", "4a", 0, 0, 0], ["Te", "4b", 0.5, 0.5, 0.5]], "relaxed_in": "r²SCAN0", "starting_structure": "a calculated one from the Materials Project", "before_relaxation": {"space_group": "Fm-3m", "cell": {"a": 6.009}, "sites": [["Ge", "4a", 0, 0, 0], ["Te", "4b", 0.5, 0.5, 0.5]]}}, "values": {"volume_Å3_per_atom": 26.33, "density_g_per_cm3": 6.31, "formation_energy_eV_per_atom": 0.049, "band_gap_eV": 0.79, "least_direct_gap_eV": 0.79, "magnetic_order": "none"}, "notes_on_the_results": {"notes": ["Relaxed GeTe: space group Fm-3m, 2 atoms in the primitive cell, 26.33 Å³ per atom, 6.31 g/cm³", "Neighbours: Ge has 6 Te at 2.97 Å [GeTe₆ octahedron]. Te has 6 Ge at 2.97 Å.", "Formation energy: 0.049 eV per atom, from Ge (space group Fd-3m) and trigonal Te (space group P3_121).", "Magnetism: no moments.", "r²SCAN had relaxed the crystal to 26.68 Å³ per atom.", "Band gap (r²SCAN0): 0.79 eV, direct, at L. Spin–orbit coupling, which is left out, may narrow this gap. In our tests on 257 tellurides, pooled over methods from PBE and r²SCAN to hybrids and G₀W₀, it took 0.2 eV off the gap in the median, and up to 0.6. On this structure r²SCAN's gap is 0.13 eV, and direct. r²SCAN0 is meant for wide gaps. In our tests, those that it put under 5 eV were 0.8 eV too wide on average."]}, "run_times": {"this_calculation": ["r²SCAN single point, 7 runs (2 atoms): from 1 s (5×5×5 k-mesh) to 7 s (6×6×6 k-mesh, spin-polarised) on 4 vCPUs, summing to 20 s.", "r²SCAN relaxation, 3 runs (2 atoms, 4 steps): from 3 s (5×5×5 k-mesh) to 7 s (1,024 k-points) on 4 vCPUs, summing to 15 s.", "r²SCAN0 relaxation (2 atoms, 5×5×5 k-mesh, 4 steps): 12 s on 16 vCPUs (AMD EPYC).", "r²SCAN0 single point, 2 runs (2 atoms): 4 s (5×5×5 k-mesh) and 5 s (7×7×7 k-mesh) on 16 vCPUs (AMD EPYC).", "r²SCAN single point with band energies, 6 runs (2 atoms, 432 k-points): from 2 s (bands at 34 k-points) to 3 s (bands at 96 k-points) on 4 vCPUs (Intel Xeon), summing to 13 s.", "r²SCAN0 single point with band energies, 4 runs (2 atoms, 7×7×7 k-mesh): from 9 s (bands at 3 k-points) to 20 s (bands at 7 k-points) on 16 vCPUs, summing to 52 s.", "Together these used 23 vCPU-minutes."]}}